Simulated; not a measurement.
{"formula": "Y3Zr3NbN8", "space_group": "R-3m", "property": "Bader charges", "method": {"name": "r²SCAN, with Bader's analysis of the density", "program": "our DFT code", "known_error": "In our tests on over 100 crystals, our DFT code's and VASP's mean charges of an element differed by 0.01 e in the median, and by about 0.3 e at most, in perchlorates, where our DFT code's match a calculation with all the electrons."}, "notes": ["Sites are numbered by element in the order of the structure's list, and are given only where an element's atoms differ by 0.05 e or more.", "A Bader charge is not an oxidation state: in a salt it's usually smaller, and in an alloy it also counts how the atoms share the space.", "Our own script averages the atoms' charges, and gives any maximum of the density on a bond between two like atoms of a non-metal or metalloid to those atoms.", "Electrons between the atoms, as in an electride, count as an atom's unless the density has a maximum there."], "values": {"mean_charges_e": {"Y": 1.9, "Zr": 2.21, "Nb": 2.34, "N": -1.84}, "charges_of_unlike_sites_e": {"N1": -1.95, "N2": -1.8}, "mean_basin_volumes_Å3": {"Y": 13.0, "Zr": 11.4, "Nb": 9.9, "N": 15.0}}, "structure": {"cell": {"a": 6.517, "c": 16.539}, "sites": [["Y", "9d", 0.5, 0, 0.5], ["Zr", "9e", 0.5, 0, 0], ["Nb", "3a", 0, 0, 0], ["N", "6c", 0, 0, 0.2558], ["N", "18h", 0.1577, 0.8423, 0.0715]], "relaxed_in": "r²SCAN", "starting_structure": "a calculated one from the Alexandria database"}, "ground_state": {"method": "r²SCAN", "program": "our DFT code", "energy_above_hull_meV_per_atom": 54, "magnetic_order": "none"}, "run_times": {"this_property": ["Our DFT code, r²SCAN single point with Bader charges (15 atoms, 432 k-points): 33 s on 4 vCPUs (Intel Xeon)."]}}